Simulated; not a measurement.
{"material": "amorphous Si₈₉B₁₁ oxynitride with 62% N", "family": "silicate glasses and oxynitrides", "design": {"base": "Si", "second": "B", "second_percent": 11, "third": null, "third_percent": 0, "fourth": null, "fourth_percent": 0, "nitrogen": 62}, "nominal_atomic_percent": {"B": 4.43, "N": 37.05, "O": 22.71, "Si": 35.82}, "method": "One cell of this glass, which learned potentials quenched from the melt and DFT then relaxed. One cell's values scatter about the glass's. Springs kept the hot anions from pairing. So fast a quench leaves more disorder than a real glass has, and the composition may really crystallise or unmix. VASP then calculated the cells in r²SCAN+rVV10 at one k-point, without spin. A learned potential proposes how the ions follow a strain or a field, and directions in which it slides are pinned. That can leave one cell's modulus a fifth too high. The moduli are Voigt's averages, an upper bound. Neighbours are counted within 1.32 times the cation's usual distance to its three nearest anions, and their means are over the cations. The mean bond length averages each kind of bond's median. The formation energy is from the elements' crystals and molecules, with no correction. The electrons' responses are plain r²SCAN's. The spectrum is of independent electrons on a finer mesh, with the empty bands raised by HSE06's shift. Tauc's line is fitted where α is 30,000 to 200,000 per cm, and no gap is given where it ends well below the cells' lowest transitions. The index is at 633 nm, from ε∞ in a finite field, with that spectrum's dispersion.", "check_against_measurements": {"summary": "Against measurements on dense films and bulk glasses of oxides and oxynitrides, this method's mean error, and its root-mean-square error in a change, were: density 1% low and 5% (45 cases); Young's modulus 18% low and 21% (29 cases); index 1% high and 3% (34 cases); dielectric constant κ 3% low and 37% (76 cases); Tauc gap 13% low and 23% (31 cases, and 1 with no value). Over amorphous materials of all sorts, they were 1% high and 2% for 50 bond lengths, and 1% high and 13% for 53 coordination numbers. No formation energy or thermal conductivity was compared.", "properties": {"density": {"bar": "met", "least_change_taken_as_resolved": "12%"}, "Young's modulus": {"bar": "missed, with an error in a change of 21% (23% among films), against a bar of 11% and 64% for predicting no change", "least_change_taken_as_resolved": "26%"}, "refractive index": {"bar": "missed, with an error in a change of 4.1% among films, against a bar of 3.5% and 19% for predicting no change", "least_change_taken_as_resolved": "7%"}, "dielectric constant κ": {"bar": "missed, with an error in a change of 37% (45% among films), against a bar of 15% and 90% for predicting no change", "least_change_taken_as_resolved": "57%"}, "Tauc gap": {"bar": "missed, with an error in a change of 23%, against a bar of 9% and 39% for predicting no change", "least_change_taken_as_resolved": "26%"}, "mean bond length": {"bar": "missed, with an error in a change of 2.7% among films, against a bar of 2% and 22% for predicting no change", "least_change_taken_as_resolved": "4%"}, "mean coordination number": {"bar": "missed, with an error in a change of 13% (15% among films), against a bar of 10% and 69% for predicting no change", "least_change_taken_as_resolved": "17%"}}}, "atoms_in_the_cell": {"B": 5, "N": 37, "O": 24, "Si": 36}, "density_g_per_cm3": 2.777, "youngs_modulus_gpa": 185.6, "mean_coordination": 3.902, "mean_bond_length_angstrom": 1.679, "formation_energy_ev_per_atom": -1.677, "bulk_modulus_gpa": 123.137, "shear_modulus_gpa": 74.312, "failures": [], "structure_from_the_learned_potential": {"cubic_cell_side_angstrom": 10.565, "positions_angstrom": {"B": [[3.719, 2.364, 4.915], [9.427, 0.629, 5.859], [0.362, 3.67, 7.699], [8.893, 0.348, 1.93], [5.655, 6.801, 1.252]], "N": [[8.382, 3.787, 1.949], [4.128, 10.379, 9.574], [1.095, 3.495, 6.518], [6.745, 8.568, 8.988], [2.414, 1.846, 5.104], [0.876, 10.526, 9.311], [8.274, 7.435, 3.804], [5.99, 5.512, 8.553], [8.567, 6.469, 8.486], [6.371, 9.219, 4.658], [4.348, 6.434, 1.761], [1.253, 9.868, 4.495], [5.433, 2.511, 8.78], [2.778, 1.54, 7.792], [2.569, 7.72, 3.444], [4.845, 2.327, 5.892], [8.331, 9.69, 2.517], [10.159, 3.091, 4.174], [1.617, 6.057, 1.295], [9.554, 5.356, 5.736], [0.344, 7.607, 4.723], [8.018, 3.718, 7.77], [6.473, 0.168, 10.159], [2.335, 9.081, 7.94], [0.425, 7.641, 9.769], [0.231, 0.623, 6.371], [1.396, 5.17, 4.133], [8.675, 0.726, 8.652], [9.094, 9.894, 5.253], [0.389, 8.531, 1.918], [8.824, 7.477, 0.76], [1.701, 1.205, 2.558], [6.848, 6.02, 1.613], [9.305, 1.474, 2.651], [0.48, 3.618, 1.79], [9.396, 10.47, 0.618], [4.324, 2.694, 3.662]], "O": [[5.616, 3.721, 1.831], [9.772, 5.862, 2.882], [3.079, 3.937, 1.658], [3.769, 10.462, 4.191], [10.46, 8.644, 7.212], [4.523, 8.799, 6.508], [7.239, 3.035, 4.255], [7.151, 3.874, 10.323], [6.104, 0.879, 3.542], [3.848, 6.928, 8.258], [10.517, 4.882, 8.126], [10.348, 2.516, 8.159], [2.775, 8.387, 0.809], [4.441, 1.759, 0.835], [6.797, 7.492, 6.679], [6.661, 10.284, 7.144], [9.836, 2.325, 10.479], [8.568, 1.664, 6.138], [5.642, 7.948, 0.494], [3.79, 4.192, 7.596], [2.626, 6.922, 6.094], [9.695, 5.119, 0.007], [3.617, 5.141, 10.029], [4.795, 9.099, 2.441]], "Si": [[2.614, 0.051, 8.727], [9.522, 6.631, 9.958], [5.232, 10.058, 3.691], [9.975, 0.795, 9.874], [1.517, 1.78, 6.523], [0.381, 2.168, 2.787], [4.23, 2.578, 7.495], [3.316, 7.968, 7.155], [9.05, 5.167, 7.444], [2.275, 0.574, 3.976], [8.802, 2.145, 7.677], [6.631, 3.887, 8.802], [6.121, 8.958, 6.31], [1.08, 8.601, 3.439], [1.304, 7.669, 0.731], [5.819, 2.261, 4.412], [3.658, 7.963, 2.158], [9.393, 8.966, 1.348], [8.623, 2.855, 3.395], [6.946, 7.017, 8.252], [3.205, 5.396, 1.0], [8.018, 9.165, 4.109], [9.692, 3.668, 0.783], [9.564, 6.571, 4.508], [1.918, 6.727, 4.676], [0.785, 5.112, 2.471], [5.12, 1.224, 10.011], [5.545, 9.244, 10.06], [0.752, 8.911, 8.578], [4.265, 5.41, 8.569], [0.153, 9.49, 5.776], [7.29, 10.256, 8.678], [8.31, 6.685, 2.203], [0.318, 4.217, 5.175], [4.247, 2.889, 1.992], [6.948, 4.338, 1.296]]}}, "structure_relaxed_by_dft": {"cubic_cell_side_angstrom": 10.557, "positions_angstrom": {"B": [[3.71, 2.365, 4.922], [9.414, 0.612, 5.861], [0.388, 3.671, 7.701], [8.876, 0.348, 1.938], [5.639, 6.789, 1.237]], "N": [[8.37, 3.796, 1.965], [4.126, 10.373, 9.566], [1.095, 3.484, 6.508], [6.747, 8.561, 8.987], [2.415, 1.831, 5.11], [0.871, 10.522, 9.304], [8.274, 7.423, 3.789], [5.989, 5.508, 8.533], [8.565, 6.467, 8.474], [6.36, 9.211, 4.655], [4.334, 6.422, 1.742], [1.257, 9.872, 4.478], [5.431, 2.508, 8.782], [2.772, 1.541, 7.799], [2.564, 7.709, 3.422], [4.841, 2.323, 5.9], [8.308, 9.683, 2.519], [10.161, 3.09, 4.165], [1.616, 6.051, 1.275], [9.563, 5.353, 5.735], [0.351, 7.611, 4.718], [8.031, 3.715, 7.781], [6.468, 0.169, 10.157], [2.329, 9.08, 7.934], [0.418, 7.642, 9.759], [0.231, 0.605, 6.357], [1.401, 5.171, 4.126], [8.674, 0.722, 8.652], [9.083, 9.863, 5.256], [0.376, 8.522, 1.911], [8.809, 7.469, 0.753], [1.718, 1.231, 2.544], [6.827, 6.014, 1.618], [9.294, 1.47, 2.662], [0.476, 3.62, 1.778], [9.382, 10.466, 0.623], [4.321, 2.697, 3.671]], "O": [[5.597, 3.706, 1.823], [9.789, 5.868, 2.875], [3.061, 3.926, 1.658], [3.766, 10.452, 4.165], [10.45, 8.627, 7.207], [4.515, 8.807, 6.511], [7.233, 3.042, 4.269], [7.153, 3.876, 10.324], [6.106, 0.884, 3.538], [3.845, 6.928, 8.262], [10.536, 4.887, 8.133], [10.357, 2.508, 8.155], [2.763, 8.398, 0.801], [4.424, 1.741, 0.841], [6.795, 7.493, 6.668], [6.654, 10.284, 7.143], [9.806, 2.329, 10.48], [8.563, 1.659, 6.14], [5.614, 7.945, 0.484], [3.782, 4.19, 7.582], [2.631, 6.924, 6.086], [9.68, 5.12, 0.007], [3.63, 5.11, 10.015], [4.808, 9.084, 2.431]], "Si": [[2.608, 0.054, 8.732], [9.51, 6.63, 9.945], [5.232, 10.05, 3.682], [9.97, 0.802, 9.877], [1.51, 1.764, 6.524], [0.385, 2.175, 2.771], [4.226, 2.575, 7.503], [3.312, 7.967, 7.156], [9.063, 5.164, 7.446], [2.275, 0.583, 3.962], [8.805, 2.141, 7.678], [6.634, 3.885, 8.801], [6.112, 8.957, 6.306], [1.081, 8.608, 3.425], [1.297, 7.666, 0.727], [5.813, 2.262, 4.422], [3.659, 7.956, 2.139], [9.368, 8.958, 1.345], [8.618, 2.853, 3.408], [6.944, 7.014, 8.243], [3.198, 5.38, 0.988], [8.004, 9.147, 4.11], [9.673, 3.677, 0.787], [9.561, 6.568, 4.507], [1.925, 6.726, 4.665], [0.801, 5.107, 2.462], [5.116, 1.224, 10.011], [5.537, 9.241, 10.047], [0.747, 8.907, 8.57], [4.268, 5.406, 8.556], [0.157, 9.467, 5.759], [7.288, 10.249, 8.678], [8.298, 6.667, 2.193], [0.331, 4.211, 5.169], [4.225, 2.874, 1.999], [6.931, 4.331, 1.309]]}}, "run_times": ["melt and quench on the learned potential PET-MAD-S 1.6, 6 runs (97 to 102 atoms): 4,701 to 6,117 s each on 4 vCPUs (AMD EPYC).", "r²SCAN+rVV10 relaxation in VASP, 6 runs (97 to 102 atoms): 152 to 360 s each on 16 vCPUs (AMD EPYC, Intel Xeon).", "r²SCAN response to a field in VASP, 4 runs (97 to 99 atoms): 485 to 729 s each on 16 vCPUs (AMD EPYC, Intel Xeon).", "r²SCAN+rVV10 force constants in VASP, 4 runs (97 to 99 atoms): 386 to 609 s each on 16 vCPUs (AMD EPYC, Intel Xeon).", "r²SCAN+rVV10 elastic constants in VASP, 6 runs (97 to 102 atoms): 455 to 606 s each on 16 vCPUs (AMD EPYC, Intel Xeon).", "HSE06 levels in VASP, 4 runs (97 to 99 atoms): 71 to 121 s each on 16 vCPUs (AMD EPYC, Intel Xeon).", "r²SCAN optical spectrum in VASP, 4 runs (97 to 99 atoms): 333 to 438 s each on 16 vCPUs (AMD EPYC, Intel Xeon)."]}